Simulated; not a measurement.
{"formula": "Fr3Cd2Cl7", "space_group": "I4/mmm", "property": "electric field gradients and quadrupole couplings", "method": {"name": "r²SCAN+rVV10", "program": "dft", "known_error": "In our tests on 74 crystals, 83 quadrupole couplings of various elements lay typically 10% from the measured ones, and within 25% four times in five, though small ones can be far off."}, "notes": ["The gradients are for atoms at rest. Vzz is the tensor's principal value of largest size. A coupling is the size of eQVzz/h, for the isotope's tabulated quadrupole moment Q (Stone, IAEA, INDC(NDS)-0833, 2021). A site's number counts its element's sites in the structure's order.", "We haven't compared a gradient at Fr1 and Fr2 with measurement, so the known error doesn't cover it.", "The values leave out spin–orbit coupling.", "The remaining notes are on the crystal's structure and ground state.", "Nearly all the compounds of Fr from which the hull is built are copies of like elements' compounds, so a missing competing phase is likelier than usual.", "The gap of a halide in r²SCAN+rVV10 is typically 25 to 35% too narrow, by our tests."], "values": {"sites": {"Fr1": {"Vzz_1e21_V_per_m2": 1.83, "asymmetry": 0.0}, "Fr2": {"Vzz_1e21_V_per_m2": -1.83, "asymmetry": 0.0}, "Cd": {"Vzz_1e21_V_per_m2": -2.56, "asymmetry": 0.0}, "Cl1": {"Vzz_1e21_V_per_m2": 12.8, "asymmetry": 0.0, "Vzz_axis": "along c (towards a neighbouring Cd)", "isotope": "35Cl", "quadrupole_coupling_size_MHz": 25.3, "highest_NQR_line_MHz": 12.6}, "Cl2": {"Vzz_1e21_V_per_m2": 7.8, "asymmetry": 0.0, "Vzz_axis": "along c (towards a neighbouring Cd)", "isotope": "35Cl", "quadrupole_coupling_size_MHz": 15.4, "highest_NQR_line_MHz": 7.71}, "Cl3": {"Vzz_1e21_V_per_m2": 12.0, "asymmetry": 0.05, "Vzz_axis": "at right angles to c (towards a neighbouring Cd)", "isotope": "35Cl", "quadrupole_coupling_size_MHz": 23.7, "highest_NQR_line_MHz": 11.8}}}, "structure": {"cell": {"a": 5.259, "c": 27.57}, "sites": [["Fr", "2a", 0, 0, 0], ["Fr", "4e", 0, 0, 0.1824], ["Cd", "4e", 0, 0, 0.404], ["Cl", "2b", 0, 0, 0.5], ["Cl", "4e", 0, 0, 0.3104], ["Cl", "8g", 0, 0.5, 0.0933]], "relaxed_in": "r²SCAN+rVV10", "starting_structure": "a guess, made by putting other elements into another crystal's structure, with its cell estimated from like compounds, by learned potentials and a fit to DFT's volumes"}, "ground_state": {"method": "r²SCAN+rVV10", "program": "dft", "energy_above_hull_meV_per_atom": 0, "magnetic_order": "none"}, "notes_on_the_results": {"notes": ["By Löwdin's projections, Cl1's p orbital along the axis of Vzz holds 1.81 electrons, and the two across it 1.96 each on average; Cl2's p orbital along the axis of Vzz holds 1.84 electrons, and the two across it 1.95 each on average; Cl3's p orbital along the axis of Vzz holds 1.82 electrons, and the two across it 1.96 each on average. These counts move charge from anions to cations, so they compare only between sites with like neighbours, and to about 0.03 electron. In our tests an imbalance of under 0.2 electron followed the gradient poorly."]}, "run_times": {"this_property": ["r²SCAN+rVV10 single point with electric field gradients (12 atoms, 100 k-points): 38 s on 4 vCPUs (Intel Xeon).", "r²SCAN+rVV10 single point (12 atoms, 100 k-points): 47 s on 4 vCPUs (Intel Xeon).", "Together these used 5.7 vCPU-minutes."]}}